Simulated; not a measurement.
{"formula": "V2O3F", "space_group": "Amm2", "property": "magnetic ground state among collinear orders", "method": {"name": "r²SCAN+U (U = 1 eV on V)", "program": "dft", "known_error": "On oxides and halides with a U in our tests, it told rightly whether a magnet has a net moment or is an antiferromagnet in 158 of 184, missed measured ordered moments by 0.3 μB on average, and gave an order to 10 of 11 that really have none. Its competing phases and elements may have used any of our builds. Put on one zero, their energies agreed within 0.13 meV per atom in nine of ten, but about one magnetic run in fifty ended in another state."}, "notes": ["The moments are spins alone, and a site's is that within a sphere whose radius is about 0.4 of its atom's shortest bond.", "A label such as V1 counts that element's sites, in the structure's order.", "In our tests on oxides, the gap in r²SCAN with a U missed measured ones by 0.5 eV on average, and was about as often too wide as too narrow."], "caution": "Some of these results are doubtful; see the notes after them.", "structure": {"cell": {"a": 14.87, "b": 6.286, "c": 6.759}, "sites": [["V", "2a", 0, 0, 0], ["V", "2b", 0.5, 0, 0.4555], ["V", "4c", 0.1004, 0, 0.4505], ["V", "4c", 0.1997, 0, 0.9047], ["V", "4c", 0.3004, 0, 0.4555], ["V", "4c", 0.3999, 0, 0.9079], ["O", "2a", 0, 0, 0.2557], ["O", "4c", 0.2008, 0, 0.647], ["O", "4c", 0.4002, 0, 0.648], ["O", "4e", 0.5, 0.194, 0.9498], ["O", "8f", 0.0998, 0.1937, 0.9515], ["O", "8f", 0.2996, 0.194, 0.9492], ["F", "2a", 0, 0, 0.6481], ["F", "4c", 0.1994, 0, 0.252], ["F", "4c", 0.3999, 0, 0.2508]], "relaxed_in": "r²SCAN+U (U = 1 eV on V)", "starting_structure": "a calculated one from the Materials Project"}, "values": {"magnetic_order": "ferromagnetic", "kind_of_order_is_decided_in_this_method": true, "net_moment_μB_per_formula_unit": 3.0, "magnetisation_T": 0.55, "site_moments_μB": {"V1": 0.9, "V2": 1.46, "V3": 1.46, "V4": 0.91, "V5": 1.46, "V6": 0.94, "O1": -0.08, "O2": -0.08, "O3": -0.09, "O4": -0.06, "O5": -0.06, "O6": -0.06}, "list_of_orders": [{"order": "parallel spins", "energy_meV_per_magnetic_atom": 0}, {"order": "spins opposed in all of the V2–V5 pairs at 2.97 Å, none of the V3–V5 pairs at 2.98 Å, none of the V4–V5 pairs at 3.39 Å, none of the V1–V3 pairs at 3.39 Å and none of the V5–V6 pairs at 3.40 Å", "energy_meV_per_magnetic_atom": 8.8}, {"order": "spins opposed in none of the V2–V5 pairs at 2.97 Å, all of the V3–V5 pairs at 2.98 Å, none of the V4–V5 pairs at 3.39 Å, none of the V1–V3 pairs at 3.39 Å and none of the V5–V6 pairs at 3.40 Å", "energy_meV_per_magnetic_atom": 14.1}]}, "ground_state": {"method": "r²SCAN+U", "program": "dft", "energy_above_hull_meV_per_atom": 3}, "notes_on_the_results": {"notes": ["By their coarse meshes of k-points, the list's energies can be several meV off.", "This is the lowest state found from 47 collinear starts. The list's distances and energies, per V, are from rougher runs with fewer k-points, on the structure relaxed from parallel spins. With the two compared states relaxed and with the full k-points, the best other state lies 5.9 meV per V higher. The list leaves out further states, from +15.2 up.", "The electrons with a U may settle in several states, and this is the lowest that a search found in this cell."]}}